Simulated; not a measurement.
{"formula": "Y2NiP2", "space_group": "P6_3/mmc", "property": "band gap", "method": {"name": "HSE06, without phonons or spin–orbit coupling", "program": "dft", "known_error": "In our tests HSE06 closed several narrow gaps, of up to 0.3 eV, and an optical one of 0.75 eV. A zero can also be false where the real crystal has a lower symmetry."}, "structure": {"cell": {"a": 3.939, "c": 14.217}, "sites": [["Y", "4f", "1/3", "2/3", 0.6157], ["Ni", "2b", 0, 0, 0.25], ["P", "2a", 0, 0, 0], ["P", "2c", "1/3", "2/3", 0.25]], "relaxed_in": "r²SCAN", "starting_structure": "a calculated one from the Alexandria database"}, "values": {"band_gap_eV": 0.0}, "ground_state": {"method": "r²SCAN", "program": "dft", "energy_above_hull_meV_per_atom": 17, "band_gap_eV": 0.0, "magnetic_order": "none"}, "run_times": {"this_property": ["HSE06 single point with band energies (10 atoms, 98 k-points, bands at 2 k-points): 61 s on 16 vCPUs (AMD EPYC)."]}}